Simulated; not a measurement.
{"formula": "CaY2Te2Se2", "space_group": "P2/m", "property": "refractive index and optical absorption", "method": {"name": "r²SCAN+rVV10 by independent particles, moved to HSE06's gap, without excitons, local fields, phonons or spin–orbit coupling", "program": "dft", "known_error": "In our tests on 54 crystals with direct gaps over 1.2 eV, it missed the refractive index measured below the gap by 3% on average, while Abbe numbers were about a quarter too high, and absorption near the edge was often only half the measured."}, "notes": ["If p, d or f levels of Te form a band edge, spin–orbit coupling mixes them, which can brighten a weak or forbidden transition, though not one that parity forbids, and can shrink the spread between polarisations.", "The onsets share the error of HSE06's gap. In our tests on 150 semiconductors to which it gave 1 to 4 eV, HSE06 missed the measured gap by 0.3 eV on average, and was up to about 1 eV too narrow in ionic ones.", "The remaining notes are on the crystal's structure and ground state.", "The gap in r²SCAN+rVV10 is typically 20 to 30% too narrow, by our tests.", "With spin–orbit coupling a gap in r²SCAN+rVV10 is usually too narrow, so it needn't be nearer the real one than the gap without."], "caution": "Some of these results are doubtful; see the notes after them.", "structure": {"cell": {"a": 7.185, "b": 4.284, "c": 7.276, "beta": 102.63}, "sites": [["Ca", "1a", 0, 0, 0], ["Y", "1f", 0, 0.5, 0.5], ["Y", "1g", 0.5, 0, 0.5], ["Te", "2n", 0.2821, 0.5, 0.2316], ["Se", "2m", 0.2153, 0, 0.7095]], "relaxed_in": "r²SCAN+rVV10", "starting_structure": "a calculated one, made by putting other elements into a structure from the Materials Project or the Crystallography Open Database and relaxing it with the learned potential PET-OMat"}, "values": {"refractive_index_at_long_wavelengths": 2.58, "electronic_permittivity": 6.66, "refractive_index_at_589_nm": 2.89, "refractive_index_at_589_nm_by_polarisation": {"at 5° from c": 2.78, "nearly perpendicular to the bc plane": 2.93, "along b": 2.95}, "birefringence_at_long_wavelengths": 0.086, "birefringence_at_589_nm": 0.163, "abbe_number": null, "onset_of_direct_absorption_at_1_per_μm_eV": 2.08, "onset_above_band_gap_eV": 0.36, "onset_of_direct_absorption_at_10_per_μm_eV": 2.87, "direct_absorption_at_589_nm_per_μm": 1.0, "efficiency_of_an_ideal_solar_cell_0.5_μm_thick_by_direct_absorption_percent": 19.5}, "ground_state": {"method": "r²SCAN+rVV10", "program": "dft", "energy_above_hull_meV_per_atom": 23, "magnetic_order": "none"}, "notes_on_the_results": {"notes": ["Every transition is moved up by 0.39 eV, which makes the least direct gap 1.72 eV, as in HSE06. That is also its band gap.", "The transition across r²SCAN+rVV10's least direct gap, at Γ, is weak: its Kane energy 2|p|²/m is 0.42 eV, as a mean over polarisations. That is summed over the 2 transitions within about 0.03 eV of the lowest. The first transition at that point whose mean Kane energy is 1 eV or more lies 1.20 eV higher.", "Direct absorption that is under 1 per μm, but can still matter in a thick piece, begins at the least direct gap of 1.72 eV.", "Some polarisation reaches 1 per μm at 1.85 eV, and at 2.63 eV all of them do, a spread of 0.78 eV. The first polarisation lies at 46° from c and the last at 33° from c, 79° apart.", "Up to 9 eV, the mean ε₂, smoothed, has peaks of 7.8 at 3.4 eV and 8.6 at 6.1 eV.", "Light of 589 nm lies above the direct gap, so the index there is the real part of a complex one, which we haven't tested and which can change fast with the wavelength. The mean index rises by 0.3011 from 656 to 486 nm, for an Abbe number of 6.3, which doesn't count, since the crystal absorbs at or near those wavelengths.", "Sunlight (AM1.5G) offers 21.9 mA/cm² above the band gap of 1.72 eV, of which a film 500 nm thick on a mirror, with no reflection at its front, absorbs 15.0. With only the radiative loss of a perfect absorber with that gap, a film's efficiency would be 19.5%.", "Spin–orbit coupling, which is left out, narrows the least direct gap by 0.25 eV, and may move the onsets by as much. The absorption at 589 nm could then be much stronger."]}, "run_times": {"this_property": ["HSE06 single point with band energies (7 atoms, 80 k-points, bands at 4 k-points): 21 s on 16 vCPUs (AMD EPYC).", "r²SCAN+rVV10 single point with independent-particle optics, 2 runs (7 atoms, 72 k-points): 22 s (1 k-point for the optics, 27 empty bands) and 6.1 min (54 empty bands) on 4 vCPUs (AMD EPYC).", "Together these used 32 vCPU-minutes."]}}